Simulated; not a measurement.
{"material": "NbPt₂ on BAs(110)", "family": "metallic compounds on III–V and II–VI semiconductors", "design": {"semiconductor": "BAs", "face": "(110)", "contact": "NbPt2"}, "name": "NbPt₂ on BAs(110)", "semiconductor": "BAs", "semiconductor_face": "(110)", "contact": "NbPt2", "contact_structure": "relaxed from COD 1523673", "contact_space_group": "Immm", "spin": "none, so any magnetic order is left out", "terminating_element": null, "segregated_element": null, "method": "Periodic cells of alternating semiconductor and contact, each with two interfaces and its own orientation of the contact, which takes the strain. The learned potential PET-MAD chose each cell's endings and arrangement. Our DFT code then relaxed all but the semiconductor's middle in r²SCAN (PAW, 480 eV). A barrier joins r²SCAN's Fermi level to the bulk's HSE06 band edges through the electrostatic potential in that middle, with spin–orbit coupling in the valence edge. It and the interface energy are means of the cell's two interfaces. The interface energy is against the bulk semiconductor and the strained contact, whose strain energy is the learned potential's, at the chemical potentials given, which are in the middle of any range that is left free, and against the pure element for any added atoms. That with no reservoir has each cell at the potentials that favour it least, of those that the two crystals allow. A relaxation has settled once its forces are under 0.12 eV/Å and the next step promises under 0.03 eV, or once they are under 0.35 eV/Å and two steps have gained under 0.03 eV.", "check_against_measurements": {"summary": "This method failed its comparison with measurements on such contacts. Against 47 published barriers of cleanly laid contacts on III–V crystals, nearly all pure metals and two on an antimony-covered face, it was 0.30 eV off (root mean square), and 0.19 eV too low on average. The difference between two contacts on one crystal was 0.22 eV off, which is worse than the 0.17 eV of predicting none, though the difference between two semiconductors under one metal did beat that. These compounds, the ordered alloys and interface energies are unchecked. So these values are this method's, and aren't known to be a real contact's.", "properties": {}}, "notes": ["arsenic's chemical potential is against its layers as r²SCAN relaxed them, which lie much further apart than in grey arsenic", "every interface is clean and at 0 K; the search lets the outer 3 to 4 Å of each crystal mix, which for a reactive metal can take up most or all of the contact, as that may be only 11 Å thick", "the search is short and can miss the lowest arrangement, and the barriers have no image lowering or band bending", "the k-mesh is shifted to leave out the zone's centre, so states at a band's very edge aren't sampled; a negative barrier means that the Fermi level lies in the band, and its size is rough", "VASP supplied the band edges' small steps from the k-mesh to the true extrema, and the spin–orbit shift"], "caution": "Some of these results are doubtful; see the notes after them.", "electron_barrier_eV": 1.48, "hole_barrier_eV": 0.28, "hse06_band_gap_eV": 1.76, "interface_energy_J_per_m2": 1.54, "interface_energy_with_no_reservoir_J_per_m2": 1.76, "values_are": "means over the cells", "cells_without_a_result": 0, "barrier_standard_error_eV": 0.08, "barrier_standard_error_is": "from the difference between a cell's two interfaces", "chemical_potentials_against_the_elements_eV": {"B": -0.1, "As": -0.1, "Nb": -1.16, "Pt": -0.58}, "cells": [{"contact_face": "(010)", "contact_strains_percent": [4.4, -2.7], "area_angstrom2": 48.6, "formula": "As40B35Nb14Pt29", "electron_barrier_eV": 1.51, "hole_barrier_eV": 0.25, "interface_energy_J_per_m2": 1.55, "rough_electron_barriers_at_the_semiconductors_upper_and_lower_faces_from_the_field_in_its_middle_eV": [1.8, 1.23], "k_mesh": [4, 4, 1], "largest_force_eV_per_angstrom": 0.106, "relaxation_settled": true, "thickest_mixed_layer_angstrom": 0.0, "contact_atoms": 43, "contact_atoms_over_3.6_angstrom_from_the_semiconductors": 29, "structure_from_the_learned_potential": {"lattice_angstrom": [[3.384, 4.786, 0.0], [-6.769, 4.786, 0.0], [0.08, 0.073, 36.124]], "species": ["Nb", "Pt", "Nb", "Pt", "Pt", "Pt", "Nb", "Nb", "Pt", "Pt", "Pt", "Pt", "As", "As", "As", "B", "As", "As", "As", "B", "B", "B", "As", "B", "As", "As", "B", "As", "B", "B", "As", "B", "B", "As", "As", "B", "As", "B", "As", "B", "As", "B", "As", "B", "As", "B", "As", "B", "As", "B", "As", "B", "As", "B", "As", "B", "As", "B", "As", "B", "As", "B", "As", "B", "As", "B", "As", "B", "As", "B", "As", "B", "As", "B", "As", "B", "As", "As", "B", "B", "B", "As", "As", "As", "As", "B", "Pt", "As", "Pt", "Pt", "Pt", "Pt", "Nb", "Nb", "Nb", "Pt", "Nb", "Pt", "Pt", "Pt", "Nb", "Nb", "Pt", "Pt", "Pt", "Pt", "Nb", "Nb", "Pt", "Pt", "Pt", "Pt", "Nb", "Nb", "Pt", "Pt", "Pt", "Pt"], "cartesian_positions_angstrom": [[0.884, 5.342, -15.829], [-5.364, 6.142, -15.819], [-0.814, 2.956, -15.775], [-3.652, 8.538, -15.789], [-1.372, 6.928, -15.769], [-3.074, 4.519, -15.749], [-3.427, 6.54, -13.972], [-5.064, 4.169, -13.881], [-2.778, 2.46, -13.777], [-0.45, 0.955, -13.75], [1.181, 3.426, -13.73], [-1.042, 4.969, -13.611], [-3.069, 4.397, -12.294], [-1.759, 6.972, -12.13], [-5.26, 6.331, -12.115], [0.298, 4.421, -12.054], [1.539, 6.008, -11.839], [-0.005, 3.554, -10.193], [-3.451, 8.483, -10.181], [1.691, 2.376, -10.143], [-1.722, 7.321, -10.103], [-1.672, 2.358, -10.104], [-3.333, 3.582, -9.99], [-0.002, 4.785, -8.498], [-1.669, 6.014, -8.493], [-5.092, 5.967, -8.474], [3.375, 4.762, -8.426], [1.7, 5.955, -8.431], [-3.36, 4.851, -8.414], [1.691, 2.389, -6.782], [-0.003, 3.589, -6.787], [-1.681, 7.193, -6.777], [-1.693, 2.392, -6.759], [-3.385, 8.369, -6.756], [-3.371, 3.604, -6.748], [-3.382, 4.798, -5.065], [-1.684, 5.987, -5.083], [0.001, -0.007, -5.071], [-5.081, 5.985, -5.08], [0.002, 4.783, -5.085], [-1.69, 1.194, -5.072], [-1.692, 7.18, -3.384], [-3.384, 3.59, -3.384], [-5.077, 7.18, -3.384], [-3.384, 8.376, -3.384], [-1.692, 2.393, -3.384], [0.0, 3.59, -3.384], [-3.384, 4.786, -1.692], [-1.692, 5.983, -1.692], [-6.769, 4.786, -1.692], [-5.077, 5.983, -1.692], [0.0, 4.786, -1.692], [-1.692, 1.197, -1.692], [-1.692, 7.18, 0.0], [-3.384, 3.59, 0.0], [1.692, 2.393, 0.0], [-3.384, 8.376, 0.0], [-1.692, 2.393, 0.0], [0.0, 3.59, 0.0], [-3.384, 4.786, 1.692], [-1.692, 5.983, 1.692], [0.0, 0.0, 1.692], [-5.077, 5.983, 1.692], [0.0, 4.786, 1.692], [1.692, 5.983, 1.692], [-1.692, 7.18, 3.384], [-3.384, 3.59, 3.384], [-5.077, 7.18, 3.384], [-3.384, 8.376, 3.384], [-1.692, 2.393, 3.384], [0.0, 3.59, 3.384], [-3.376, 4.815, 5.024], [-1.697, 5.99, 5.099], [-0.002, -0.016, 5.054], [-5.084, 5.978, 5.088], [-0.009, 4.791, 5.117], [-1.681, 1.173, 5.066], [-3.355, 3.607, 6.654], [-1.71, 7.305, 6.684], [-1.69, 2.38, 6.72], [1.676, 2.422, 6.748], [-3.428, 8.477, 6.8], [-0.022, 3.587, 6.837], [-1.864, 1.307, 8.501], [-5.134, 6.328, 8.674], [0.292, 4.469, 8.722], [-3.227, 4.804, 8.725], [-1.705, 6.863, 8.731], [-0.332, 0.991, 10.324], [1.274, 3.438, 10.348], [-0.975, 4.989, 10.361], [-2.704, 2.607, 10.4], [-4.977, 4.173, 10.592], [-3.304, 6.643, 10.728], [-0.728, 3.025, 12.402], [-3.006, 4.588, 12.429], [0.968, 5.424, 12.418], [-5.296, 6.202, 12.464], [-1.287, 7.007, 12.46], [-3.575, 8.645, 12.469], [-4.968, 4.219, 14.437], [-3.277, 6.614, 14.425], [-2.698, 2.612, 14.422], [-1.013, 4.999, 14.405], [-0.483, 1.047, 14.445], [1.212, 3.432, 14.425], [0.945, 5.413, 16.385], [-0.743, 3.024, 16.388], [-3.548, 8.598, 16.395], [-5.235, 6.206, 16.392], [-1.316, 7.014, 16.393], [-3.006, 4.628, 16.39], [-3.272, 6.612, 18.363], [-4.968, 4.214, 18.359], [-1.02, 5.003, 18.381], [-2.703, 2.621, 18.362], [1.213, 3.429, 18.35], [-0.481, 1.042, 18.348]]}, "structure_relaxed_in_r2scan": {"lattice_angstrom": [[3.384, 4.786, 0.0], [-6.769, 4.786, 0.0], [0.072, 0.084, 36.069]], "species": ["Nb", "Pt", "Nb", "Pt", "Pt", "Pt", "Nb", "Nb", "Pt", "Pt", "Pt", "Pt", "As", "As", "As", "B", "As", "As", "As", "B", "B", "B", "As", "B", "As", "As", "B", "As", "B", "B", "As", "B", "B", "As", "As", "B", "As", "B", "As", "B", "As", "B", "As", "B", "As", "B", "As", "B", "As", "B", "As", "B", "As", "B", "As", "B", "As", "B", "As", "B", "As", "B", "As", "B", "As", "B", "As", "B", "As", "B", "As", "B", "As", "B", "As", "B", "As", "As", "B", "B", "B", "As", "As", "As", "As", "B", "Pt", "As", "Pt", "Pt", "Pt", "Pt", "Nb", "Nb", "Nb", "Pt", "Nb", "Pt", "Pt", "Pt", "Nb", "Nb", "Pt", "Pt", "Pt", "Pt", "Nb", "Nb", "Pt", "Pt", "Pt", "Pt", "Nb", "Nb", "Pt", "Pt", "Pt", "Pt"], "cartesian_positions_angstrom": [[0.884, 5.33, -15.825], [-5.354, 6.12, -15.807], [-0.808, 2.946, -15.787], [-3.644, 8.517, -15.792], [-1.366, 6.923, -15.789], [-3.065, 4.504, -15.767], [-3.439, 6.533, -13.982], [-5.069, 4.16, -13.905], [-2.799, 2.484, -13.766], [-0.449, 0.991, -13.75], [1.169, 3.429, -13.73], [-1.038, 4.994, -13.622], [-3.054, 4.412, -12.304], [-1.801, 6.98, -12.109], [-5.284, 6.339, -12.12], [0.31, 4.417, -12.061], [1.513, 6.024, -11.842], [-0.004, 3.555, -10.187], [-3.453, 8.496, -10.194], [1.683, 2.368, -10.15], [-1.722, 7.325, -10.08], [-1.672, 2.355, -10.098], [-3.33, 3.566, -9.976], [-0.003, 4.781, -8.49], [-1.671, 6.01, -8.478], [-5.092, 5.962, -8.472], [3.376, 4.751, -8.416], [1.705, 5.952, -8.424], [-3.362, 4.85, -8.411], [1.69, 2.384, -6.778], [-0.002, 3.585, -6.783], [-1.683, 7.19, -6.771], [-1.696, 2.39, -6.758], [-3.387, 8.367, -6.749], [-3.373, 3.602, -6.746], [-3.384, 4.798, -5.065], [-1.684, 5.986, -5.078], [-0.001, -0.01, -5.066], [-5.084, 5.983, -5.078], [0.001, 4.781, -5.083], [-1.69, 1.194, -5.069], [-1.692, 7.18, -3.384], [-3.384, 3.59, -3.384], [-5.077, 7.18, -3.384], [-3.384, 8.376, -3.384], [-1.692, 2.393, -3.384], [0.0, 3.59, -3.384], [-3.384, 4.786, -1.692], [-1.692, 5.983, -1.692], [-6.769, 4.786, -1.692], [-5.077, 5.983, -1.692], [0.0, 4.786, -1.692], [-1.692, 1.197, -1.692], [-1.692, 7.18, 0.0], [-3.384, 3.59, 0.0], [1.692, 2.393, 0.0], [-3.384, 8.376, 0.0], [-1.692, 2.393, 0.0], [0.0, 3.59, 0.0], [-3.384, 4.786, 1.692], [-1.692, 5.983, 1.692], [0.0, 0.0, 1.692], [-5.077, 5.983, 1.692], [0.0, 4.786, 1.692], [1.692, 5.983, 1.692], [-1.692, 7.18, 3.384], [-3.384, 3.59, 3.384], [-5.077, 7.18, 3.384], [-3.384, 8.376, 3.384], [-1.692, 2.393, 3.384], [0.0, 3.59, 3.384], [-3.374, 4.818, 5.025], [-1.688, 5.994, 5.095], [0.004, -0.02, 5.06], [-5.081, 5.976, 5.088], [-0.004, 4.795, 5.108], [-1.674, 1.177, 5.067], [-3.357, 3.608, 6.651], [-1.703, 7.294, 6.699], [-1.68, 2.387, 6.732], [1.676, 2.426, 6.753], [-3.409, 8.486, 6.834], [-0.012, 3.594, 6.829], [-1.885, 1.318, 8.498], [-5.148, 6.332, 8.654], [0.322, 4.458, 8.728], [-3.234, 4.802, 8.723], [-1.635, 6.813, 8.747], [-0.332, 1.053, 10.333], [1.259, 3.425, 10.37], [-0.985, 4.955, 10.363], [-2.739, 2.603, 10.405], [-4.994, 4.199, 10.597], [-3.305, 6.638, 10.741], [-0.74, 3.011, 12.402], [-3.016, 4.588, 12.431], [0.958, 5.408, 12.414], [-5.297, 6.186, 12.463], [-1.294, 7.022, 12.461], [-3.569, 8.648, 12.47], [-4.971, 4.215, 14.442], [-3.279, 6.617, 14.415], [-2.7, 2.613, 14.422], [-1.021, 4.997, 14.398], [-0.483, 1.032, 14.444], [1.214, 3.43, 14.415], [0.944, 5.404, 16.355], [-0.757, 3.027, 16.364], [-3.552, 8.591, 16.359], [-5.242, 6.209, 16.352], [-1.316, 7.001, 16.362], [-3.014, 4.63, 16.355], [-3.28, 6.62, 18.319], [-4.97, 4.216, 18.299], [-1.027, 4.992, 18.319], [-2.704, 2.622, 18.296], [1.211, 3.431, 18.294], [-0.481, 1.034, 18.286]]}}, {"contact_face": "(001)", "contact_strains_percent": [-1.5, -1.6], "area_angstrom2": 64.8, "formula": "As46B45Nb18Pt35", "electron_barrier_eV": 1.47, "hole_barrier_eV": 0.29, "interface_energy_J_per_m2": 1.58, "k_mesh": [4, 4, 1], "largest_force_eV_per_angstrom": 0.081, "relaxation_settled": true, "thickest_mixed_layer_angstrom": 0.0, "contact_atoms": 53, "contact_atoms_over_3.6_angstrom_from_the_semiconductors": 35, "structure_from_the_learned_potential": {"lattice_angstrom": [[6.769, 4.786, 0.0], [-6.769, 4.786, 0.0], [-0.767, -1.307, 32.708]], "species": ["Pt", "Pt", "Pt", "Pt", "Pt", "Pt", "Nb", "Nb", "Nb", "Nb", "Nb", "Nb", "Pt", "Pt", "Pt", "Pt", "Pt", "Pt", "B", "B", "As", "As", "B", "B", "As", "As", "As", "As", "As", "As", "B", "B", "B", "B", "B", "As", "B", "As", "B", "As", "B", "As", "B", "As", "B", "As", "B", "As", "B", "As", "B", "As", "B", "As", "B", "As", "B", "As", "B", "As", "B", "As", "B", "As", "B", "As", "B", "As", "B", "As", "B", "As", "B", "As", "B", "As", "B", "As", "B", "As", "B", "As", "B", "As", "B", "As", "B", "As", "B", "As", "As", "B", "B", "As", "As", "B", "B", "As", "B", "B", "As", "As", "As", "B", "As", "B", "As", "B", "As", "Pt", "Pt", "Pt", "Pt", "Pt", "Nb", "Nb", "Nb", "Nb", "Nb", "Nb", "Pt", "Pt", "Pt", "Pt", "Pt", "Pt", "Pt", "Pt", "Pt", "Pt", "Pt", "Pt", "Nb", "Nb", "Nb", "Nb", "Nb", "Nb", "Pt", "Pt", "Pt", "Pt", "Pt", "Pt"], "cartesian_positions_angstrom": [[1.657, 6.791, -13.271], [1.658, 2.004, -13.274], [3.921, 5.158, -13.273], [-2.849, 5.157, -13.274], [-0.608, 3.565, -13.244], [-0.607, 8.352, -13.246], [-2.816, 2.743, -11.929], [3.954, 2.742, -11.931], [1.612, 4.422, -11.912], [-5.158, 4.422, -11.911], [-0.596, 5.95, -11.8], [-0.595, 1.163, -11.797], [1.728, 6.839, -10.528], [1.729, 2.053, -10.529], [-2.952, 5.0, -10.451], [3.817, 4.999, -10.451], [-0.508, 3.64, -10.32], [-0.509, 8.425, -10.32], [-0.036, 4.733, -8.474], [-0.036, 9.519, -8.474], [-1.591, 6.086, -8.508], [-1.591, 1.299, -8.509], [-3.345, 4.889, -8.363], [3.424, 4.888, -8.362], [-5.102, 5.917, -8.338], [1.667, 5.917, -8.338], [-3.368, 3.579, -6.799], [3.401, 3.578, -6.799], [-0.008, 3.594, -6.766], [-0.008, 8.38, -6.766], [1.678, 2.422, -6.74], [1.678, 7.208, -6.74], [-1.683, 7.209, -6.744], [-1.683, 2.422, -6.744], [-3.382, 4.78, -5.087], [1.697, 5.988, -5.068], [0.002, 0.007, -5.074], [-1.693, 5.981, -5.084], [0.002, 4.793, -5.074], [-1.693, 1.194, -5.084], [3.387, 4.78, -5.087], [-5.072, 5.988, -5.068], [-1.692, 7.18, -3.384], [-3.384, 3.59, -3.384], [1.692, 2.393, -3.384], [0.0, 8.376, -3.384], [1.692, 7.18, -3.384], [0.0, 3.59, -3.384], [-1.692, 2.393, -3.384], [3.384, 3.59, -3.384], [-6.769, 4.786, -1.692], [-1.692, 5.983, -1.692], [3.384, 4.786, -1.692], [-5.077, 5.983, -1.692], [-3.384, 4.786, -1.692], [1.692, 5.983, -1.692], [0.0, 4.786, -1.692], [-1.692, 1.197, -1.692], [1.692, 2.393, 0.0], [0.0, 8.376, 0.0], [-1.692, 2.393, 0.0], [3.384, 3.59, 0.0], [-1.692, 7.18, 0.0], [-3.384, 3.59, 0.0], [1.692, 7.18, 0.0], [0.0, 3.59, 0.0], [3.384, 4.786, 1.692], [-5.077, 5.983, 1.692], [0.0, 4.786, 1.692], [-1.692, 1.197, 1.692], [-6.769, 4.786, 1.692], [-1.692, 5.983, 1.692], [-3.384, 4.786, 1.692], [1.692, 5.983, 1.692], [-1.692, 2.393, 3.384], [3.384, 3.59, 3.384], [1.692, 7.18, 3.384], [0.0, 3.59, 3.384], [1.692, 2.393, 3.384], [0.0, 8.376, 3.384], [-1.692, 7.18, 3.384], [-3.384, 3.59, 3.384], [-0.006, 4.796, 5.036], [-1.708, 1.19, 5.074], [-3.385, 4.776, 5.106], [1.696, 5.988, 5.097], [3.385, 4.781, 5.085], [-5.07, 5.971, 5.065], [-0.003, -0.004, 5.076], [-1.694, 5.989, 5.091], [-0.022, 3.545, 6.648], [1.708, 2.415, 6.705], [-1.73, 2.402, 6.752], [3.391, 3.574, 6.776], [0.007, 8.388, 6.783], [1.691, 7.212, 6.801], [-1.692, 7.183, 6.801], [-3.395, 3.608, 6.851], [-0.042, 4.775, 8.224], [0.045, 0.139, 8.364], [5.03, 5.952, 8.42], [1.67, 5.898, 8.428], [1.771, 1.307, 8.431], [3.36, 4.713, 8.483], [-1.706, 5.974, 8.511], [-3.41, 4.771, 8.592], [0.014, 3.578, 9.868], [1.823, 2.516, 10.116], [0.239, 8.907, 10.183], [3.277, 4.041, 10.553], [-3.754, 3.949, 10.632], [-1.358, 7.034, 10.718], [-1.632, 1.99, 10.738], [1.079, 5.691, 10.841], [-3.676, 6.25, 11.985], [-1.388, 4.609, 12.067], [0.912, 3.069, 12.232], [5.459, 4.639, 12.316], [0.883, 7.896, 12.365], [3.128, 6.294, 12.366], [-1.435, 6.982, 13.526], [3.146, 3.851, 13.533], [-3.593, 3.927, 13.549], [-1.344, 2.294, 13.578], [0.918, 0.725, 13.582], [0.848, 5.429, 13.606], [-3.622, 6.271, 15.114], [0.878, 7.852, 15.124], [0.895, 3.074, 15.149], [5.402, 4.652, 15.111], [-1.375, 4.66, 15.122], [3.145, 6.261, 15.107], [0.89, 0.677, 16.536], [-1.369, 7.05, 16.536], [-1.367, 2.263, 16.538], [3.155, 3.866, 16.529], [-3.622, 3.864, 16.523], [0.884, 5.466, 16.534], [-3.626, 6.252, 17.946], [0.888, 7.863, 17.954], [0.89, 3.078, 17.958], [5.406, 4.659, 17.972], [-1.365, 4.657, 17.97], [3.142, 6.252, 17.947]]}, "structure_relaxed_in_r2scan": {"lattice_angstrom": [[6.769, 4.786, 0.0], [-6.769, 4.786, 0.0], [-0.724, -1.258, 32.646]], "species": ["Pt", "Pt", "Pt", "Pt", "Pt", "Pt", "Nb", "Nb", "Nb", "Nb", "Nb", "Nb", "Pt", "Pt", "Pt", "Pt", "Pt", "Pt", "B", "B", "As", "As", "B", "B", "As", "As", "As", "As", "As", "As", "B", "B", "B", "B", "B", "As", "B", "As", "B", "As", "B", "As", "B", "As", "B", "As", "B", "As", "B", "As", "B", "As", "B", "As", "B", "As", "B", "As", "B", "As", "B", "As", "B", "As", "B", "As", "B", "As", "B", "As", "B", "As", "B", "As", "B", "As", "B", "As", "B", "As", "B", "As", "B", "As", "B", "As", "B", "As", "B", "As", "As", "B", "B", "As", "As", "B", "B", "As", "B", "B", "As", "As", "As", "B", "As", "B", "As", "B", "As", "Pt", "Pt", "Pt", "Pt", "Pt", "Nb", "Nb", "Nb", "Nb", "Nb", "Nb", "Pt", "Pt", "Pt", "Pt", "Pt", "Pt", "Pt", "Pt", "Pt", "Pt", "Pt", "Pt", "Nb", "Nb", "Nb", "Nb", "Nb", "Nb", "Pt", "Pt", "Pt", "Pt", "Pt", "Pt"], "cartesian_positions_angstrom": [[1.604, 6.74, -13.252], [1.6, 1.952, -13.25], [3.896, 5.131, -13.237], [-2.872, 5.129, -13.238], [-0.638, 3.533, -13.181], [-0.634, 8.316, -13.184], [-2.863, 2.718, -11.899], [3.905, 2.717, -11.902], [1.585, 4.393, -11.849], [-5.184, 4.394, -11.852], [-0.623, 5.904, -11.745], [-0.625, 1.118, -11.739], [1.706, 6.809, -10.516], [1.71, 2.022, -10.515], [-2.999, 4.918, -10.421], [3.767, 4.916, -10.421], [-0.532, 3.596, -10.298], [-0.531, 8.385, -10.298], [-0.031, 4.715, -8.479], [-0.032, 9.501, -8.476], [-1.544, 6.111, -8.548], [-1.546, 1.322, -8.545], [-3.346, 4.894, -8.361], [3.424, 4.893, -8.36], [-5.097, 5.905, -8.315], [1.674, 5.905, -8.316], [-3.356, 3.587, -6.787], [3.412, 3.586, -6.786], [-0.012, 3.594, -6.755], [-0.012, 8.379, -6.755], [1.679, 2.43, -6.736], [1.68, 7.216, -6.736], [-1.686, 7.201, -6.743], [-1.685, 2.416, -6.743], [-3.382, 4.785, -5.079], [1.698, 5.987, -5.068], [0.002, 0.01, -5.068], [-1.692, 5.975, -5.083], [0.002, 4.797, -5.069], [-1.692, 1.189, -5.083], [3.387, 4.785, -5.079], [-5.071, 5.987, -5.068], [-1.692, 7.18, -3.384], [-3.384, 3.59, -3.384], [1.692, 2.393, -3.384], [0.0, 8.376, -3.384], [1.692, 7.18, -3.384], [0.0, 3.59, -3.384], [-1.692, 2.393, -3.384], [3.384, 3.59, -3.384], [-6.769, 4.786, -1.692], [-1.692, 5.983, -1.692], [3.384, 4.786, -1.692], [-5.077, 5.983, -1.692], [-3.384, 4.786, -1.692], [1.692, 5.983, -1.692], [0.0, 4.786, -1.692], [-1.692, 1.197, -1.692], [1.692, 2.393, 0.0], [0.0, 8.376, 0.0], [-1.692, 2.393, 0.0], [3.384, 3.59, 0.0], [-1.692, 7.18, 0.0], [-3.384, 3.59, 0.0], [1.692, 7.18, 0.0], [0.0, 3.59, 0.0], [3.384, 4.786, 1.692], [-5.077, 5.983, 1.692], [0.0, 4.786, 1.692], [-1.692, 1.197, 1.692], [-6.769, 4.786, 1.692], [-1.692, 5.983, 1.692], [-3.384, 4.786, 1.692], [1.692, 5.983, 1.692], [-1.692, 2.393, 3.384], [3.384, 3.59, 3.384], [1.692, 7.18, 3.384], [0.0, 3.59, 3.384], [1.692, 2.393, 3.384], [0.0, 8.376, 3.384], [-1.692, 7.18, 3.384], [-3.384, 3.59, 3.384], [-0.002, 4.793, 5.044], [-1.705, 1.19, 5.07], [-3.384, 4.783, 5.102], [1.696, 5.982, 5.089], [3.385, 4.784, 5.08], [-5.073, 5.971, 5.067], [-0.003, 0.002, 5.07], [-1.691, 5.983, 5.089], [-0.016, 3.545, 6.664], [1.708, 2.404, 6.718], [-1.724, 2.406, 6.747], [3.391, 3.564, 6.761], [0.011, 8.384, 6.765], [1.693, 7.214, 6.787], [-1.69, 7.18, 6.796], [-3.394, 3.613, 6.843], [-0.038, 4.776, 8.26], [0.044, 0.126, 8.356], [5.031, 5.942, 8.384], [1.685, 5.885, 8.381], [1.763, 1.299, 8.46], [3.368, 4.728, 8.455], [-1.703, 5.966, 8.5], [-3.406, 4.769, 8.62], [-0.02, 3.592, 9.939], [1.826, 2.525, 10.165], [0.119, 8.853, 10.167], [3.268, 4.093, 10.519], [-3.667, 3.965, 10.646], [-1.43, 7.001, 10.718], [-1.627, 1.92, 10.683], [1.116, 5.803, 10.771], [-3.702, 6.252, 12.042], [-1.365, 4.646, 12.122], [0.928, 3.084, 12.271], [5.43, 4.652, 12.351], [0.911, 7.932, 12.355], [3.126, 6.302, 12.348], [-1.424, 7.006, 13.524], [3.146, 3.865, 13.546], [-3.587, 3.937, 13.557], [-1.342, 2.297, 13.552], [0.91, 0.735, 13.612], [0.866, 5.465, 13.575], [-3.616, 6.29, 15.108], [0.886, 7.873, 15.11], [0.899, 3.096, 15.141], [5.398, 4.663, 15.121], [-1.357, 4.678, 15.108], [3.148, 6.276, 15.1], [0.888, 0.702, 16.527], [-1.361, 7.059, 16.54], [-1.361, 2.277, 16.529], [3.148, 3.884, 16.525], [-3.609, 3.886, 16.499], [0.886, 5.484, 16.517], [-3.624, 6.267, 17.932], [0.902, 7.889, 17.925], [0.896, 3.1, 17.94], [5.398, 4.667, 17.947], [-1.371, 4.668, 17.938], [3.148, 6.272, 17.928]]}}, {"contact_face": "(011)", "contact_strains_percent": [1.9, -3.6], "area_angstrom2": 64.8, "formula": "As44B43Nb20Pt41", "electron_barrier_eV": 1.57, "hole_barrier_eV": 0.19, "interface_energy_J_per_m2": 1.52, "rough_electron_barriers_at_the_semiconductors_upper_and_lower_faces_from_the_field_in_its_middle_eV": [1.65, 1.5], "k_mesh": [4, 4, 1], "largest_force_eV_per_angstrom": 0.119, "relaxation_settled": true, "thickest_mixed_layer_angstrom": 0.0, "contact_atoms": 61, "contact_atoms_over_3.6_angstrom_from_the_semiconductors": 40, "structure_from_the_learned_potential": {"lattice_angstrom": [[6.769, 4.786, 0.0], [-6.769, 4.786, 0.0], [1.698, -0.111, 33.379]], "species": ["Pt", "Pt", "Pt", "Pt", "Pt", "Nb", "Nb", "Nb", "Nb", "Nb", "Pt", "Pt", "Pt", "Pt", "Pt", "As", "B", "B", "As", "As", "B", "B", "As", "B", "As", "As", "As", "As", "B", "B", "B", "B", "As", "B", "As", "B", "As", "B", "As", "B", "As", "B", "As", "B", "As", "B", "As", "B", "As", "B", "As", "B", "As", "B", "As", "B", "As", "B", "As", "B", "As", "B", "As", "B", "As", "B", "As", "B", "As", "B", "As", "B", "As", "B", "As", "B", "As", "B", "As", "B", "As", "B", "As", "B", "As", "B", "As", "B", "B", "B", "B", "As", "As", "As", "As", "As", "As", "B", "As", "B", "As", "B", "Pt", "Pt", "Pt", "Pt", "Pt", "Pt", "Nb", "Nb", "Nb", "Nb", "Nb", "Pt", "Pt", "Pt", "Pt", "Pt", "Pt", "Pt", "Pt", "Pt", "Pt", "Nb", "Nb", "Nb", "Nb", "Nb", "Pt", "Pt", "Pt", "Pt", "Pt", "Pt", "Pt", "Pt", "Pt", "Pt", "Nb", "Nb", "Nb", "Nb", "Nb", "Pt", "Pt", "Pt", "Pt", "Pt"], "cartesian_positions_angstrom": [[0.309, 7.6, -12.465], [-3.722, 2.812, -12.464], [-2.399, 7.574, -12.41], [1.676, 2.793, -12.403], [-1.016, 2.788, -12.406], [1.673, 5.477, -11.285], [4.413, 5.43, -11.258], [-1.062, 5.436, -11.255], [-3.766, 5.441, -11.12], [0.344, 0.664, -11.091], [1.677, 7.844, -10.063], [3.036, 3.496, -10.034], [0.321, 3.501, -10.034], [-2.402, 3.328, -9.996], [-1.013, 8.098, -9.994], [-5.072, 5.859, -8.639], [-0.124, 9.475, -8.531], [-3.252, 4.704, -8.528], [-1.751, 1.255, -8.5], [-1.628, 6.049, -8.486], [3.325, 4.822, -8.419], [0.057, 4.826, -8.414], [1.694, 6.061, -8.36], [1.694, 2.36, -6.832], [3.379, 3.575, -6.785], [0.009, 3.573, -6.786], [-3.365, 3.618, -6.763], [-0.014, 8.404, -6.759], [-1.693, 2.413, -6.751], [-1.686, 7.203, -6.744], [1.695, 7.25, -6.704], [-3.375, 4.801, -5.069], [1.694, 5.993, -5.063], [-0.006, 0.016, -5.068], [-1.684, 5.984, -5.076], [0.011, 4.78, -5.075], [-1.698, 1.197, -5.078], [3.375, 4.78, -5.075], [-5.075, 5.981, -5.098], [-1.692, 7.18, -3.384], [-3.384, 3.59, -3.384], [1.692, 2.393, -3.384], [0.0, 8.376, -3.384], [1.692, 7.18, -3.384], [0.0, 3.59, -3.384], [-1.692, 2.393, -3.384], [3.384, 3.59, -3.384], [-6.769, 4.786, -1.692], [-1.692, 5.983, -1.692], [3.384, 4.786, -1.692], [-5.077, 5.983, -1.692], [-3.384, 4.786, -1.692], [1.692, 5.983, -1.692], [0.0, 4.786, -1.692], [-1.692, 1.197, -1.692], [1.692, 2.393, 0.0], [0.0, 8.376, 0.0], [-1.692, 2.393, 0.0], [3.384, 3.59, 0.0], [-1.692, 7.18, 0.0], [-3.384, 3.59, 0.0], [1.692, 7.18, 0.0], [0.0, 3.59, 0.0], [3.384, 4.786, 1.692], [-5.077, 5.983, 1.692], [0.0, 4.786, 1.692], [-1.692, 1.197, 1.692], [-6.769, 4.786, 1.692], [-1.692, 5.983, 1.692], [-3.384, 4.786, 1.692], [1.692, 5.983, 1.692], [-1.692, 2.393, 3.384], [3.384, 3.59, 3.384], [1.692, 7.18, 3.384], [0.0, 3.59, 3.384], [1.692, 2.393, 3.384], [0.0, 8.376, 3.384], [-1.692, 7.18, 3.384], [-3.384, 3.59, 3.384], [-0.004, 4.797, 5.068], [-1.687, 1.188, 5.074], [-3.386, 4.764, 5.086], [1.684, 5.974, 5.073], [3.383, 4.792, 5.082], [-5.072, 5.988, 5.074], [0.002, 0.01, 5.068], [-1.7, 5.988, 5.074], [1.706, 2.442, 6.728], [-1.712, 7.229, 6.729], [-1.645, 2.381, 6.749], [1.639, 7.168, 6.748], [-3.388, 3.509, 6.78], [0.001, 3.622, 6.771], [-0.007, 8.409, 6.772], [3.382, 3.658, 6.825], [-4.983, 5.974, 8.381], [-1.798, 5.975, 8.381], [-3.39, 4.716, 8.413], [1.33, 6.144, 8.559], [-0.18, 4.71, 8.546], [-1.34, 1.36, 8.562], [-6.601, 4.71, 8.55], [3.379, 4.964, 9.021], [0.654, 7.996, 10.083], [-0.662, 3.216, 10.084], [-3.39, 3.434, 10.104], [2.029, 2.845, 10.135], [-2.038, 7.633, 10.136], [4.692, 5.746, 11.311], [2.062, 5.744, 11.312], [0.583, 0.914, 11.295], [-0.599, 5.702, 11.3], [-3.392, 5.68, 11.353], [3.378, 3.592, 12.513], [0.691, 3.571, 12.52], [-0.703, 8.357, 12.52], [-4.762, 3.534, 12.54], [-2.019, 3.534, 12.54], [-4.749, 6.117, 13.674], [-0.672, 1.342, 13.712], [-2.034, 6.117, 13.675], [0.658, 6.128, 13.713], [3.378, 6.134, 13.717], [2.021, 3.988, 14.932], [-0.685, 3.983, 14.931], [4.733, 3.988, 14.932], [0.669, 8.77, 14.931], [-3.392, 3.985, 14.929], [2.022, 6.625, 16.149], [-0.689, 6.623, 16.142], [-2.037, 1.839, 16.149], [0.674, 1.837, 16.142], [-3.392, 6.621, 16.125], [-4.742, 4.416, 17.354], [6.088, 4.413, 17.343], [-2.043, 4.416, 17.354], [0.666, 4.413, 17.341], [3.377, 4.41, 17.336], [2.028, 2.261, 18.547], [-0.676, 2.267, 18.548], [-2.047, 7.046, 18.547], [0.658, 7.055, 18.548], [3.376, 7.059, 18.551], [2.018, 4.902, 19.768], [-0.691, 4.907, 19.795], [4.732, 4.9, 19.768], [-6.095, 4.909, 19.797], [-3.395, 4.924, 19.839]]}, "structure_relaxed_in_r2scan": {"lattice_angstrom": [[6.769, 4.786, 0.0], [-6.769, 4.786, 0.0], [1.774, -0.284, 33.422]], "species": ["Pt", "Pt", "Pt", "Pt", "Pt", "Nb", "Nb", "Nb", "Nb", "Nb", "Pt", "Pt", "Pt", "Pt", "Pt", "As", "B", "B", "As", "As", "B", "B", "As", "B", "As", "As", "As", "As", "B", "B", "B", "B", "As", "B", "As", "B", "As", "B", "As", "B", "As", "B", "As", "B", "As", "B", "As", "B", "As", "B", "As", "B", "As", "B", "As", "B", "As", "B", "As", "B", "As", "B", "As", "B", "As", "B", "As", "B", "As", "B", "As", "B", "As", "B", "As", "B", "As", "B", "As", "B", "As", "B", "As", "B", "As", "B", "As", "B", "B", "B", "B", "As", "As", "As", "As", "As", "As", "B", "As", "B", "As", "B", "Pt", "Pt", "Pt", "Pt", "Pt", "Pt", "Nb", "Nb", "Nb", "Nb", "Nb", "Pt", "Pt", "Pt", "Pt", "Pt", "Pt", "Pt", "Pt", "Pt", "Pt", "Nb", "Nb", "Nb", "Nb", "Nb", "Pt", "Pt", "Pt", "Pt", "Pt", "Pt", "Pt", "Pt", "Pt", "Pt", "Nb", "Nb", "Nb", "Nb", "Nb", "Pt", "Pt", "Pt", "Pt", "Pt"], "cartesian_positions_angstrom": [[0.242, 7.705, -12.449], [-3.803, 2.901, -12.451], [-2.479, 7.669, -12.429], [1.595, 2.886, -12.416], [-1.083, 2.887, -12.414], [1.597, 5.564, -11.25], [4.304, 5.483, -11.322], [-1.084, 5.517, -11.306], [-3.862, 5.467, -11.193], [0.258, 0.734, -11.024], [1.597, 7.95, -9.992], [2.965, 3.5, -10.076], [0.241, 3.544, -10.067], [-2.464, 3.383, -10.04], [-1.118, 8.069, -10.017], [-5.03, 5.905, -8.647], [-0.023, 9.355, -8.595], [-3.255, 4.69, -8.534], [-1.723, 1.206, -8.551], [-1.619, 6.038, -8.445], [3.342, 4.782, -8.445], [0.052, 4.816, -8.402], [1.706, 6.045, -8.346], [1.705, 2.355, -6.803], [3.387, 3.571, -6.777], [0.022, 3.56, -6.779], [-3.353, 3.604, -6.759], [0.009, 8.393, -6.745], [-1.671, 2.39, -6.774], [-1.68, 7.204, -6.728], [1.711, 7.233, -6.691], [-3.364, 4.79, -5.069], [1.699, 5.98, -5.057], [0.004, 0.013, -5.069], [-1.679, 5.977, -5.07], [0.014, 4.774, -5.074], [-1.691, 1.188, -5.087], [3.38, 4.778, -5.074], [-5.065, 5.97, -5.093], [-1.692, 7.18, -3.384], [-3.384, 3.59, -3.384], [1.692, 2.393, -3.384], [0.0, 8.376, -3.384], [1.692, 7.18, -3.384], [0.0, 3.59, -3.384], [-1.692, 2.393, -3.384], [3.384, 3.59, -3.384], [-6.769, 4.786, -1.692], [-1.692, 5.983, -1.692], [3.384, 4.786, -1.692], [-5.077, 5.983, -1.692], [-3.384, 4.786, -1.692], [1.692, 5.983, -1.692], [0.0, 4.786, -1.692], [-1.692, 1.197, -1.692], [1.692, 2.393, 0.0], [0.0, 8.376, 0.0], [-1.692, 2.393, 0.0], [3.384, 3.59, 0.0], [-1.692, 7.18, 0.0], [-3.384, 3.59, 0.0], [1.692, 7.18, 0.0], [0.0, 3.59, 0.0], [3.384, 4.786, 1.692], [-5.077, 5.983, 1.692], [0.0, 4.786, 1.692], [-1.692, 1.197, 1.692], [-6.769, 4.786, 1.692], [-1.692, 5.983, 1.692], [-3.384, 4.786, 1.692], [1.692, 5.983, 1.692], [-1.692, 2.393, 3.384], [3.384, 3.59, 3.384], [1.692, 7.18, 3.384], [0.0, 3.59, 3.384], [1.692, 2.393, 3.384], [0.0, 8.376, 3.384], [-1.692, 7.18, 3.384], [-3.384, 3.59, 3.384], [-0.007, 4.8, 5.061], [-1.688, 1.186, 5.076], [-3.385, 4.772, 5.081], [1.686, 5.972, 5.075], [3.384, 4.796, 5.077], [-5.07, 5.986, 5.07], [0.006, 0.014, 5.06], [-1.7, 5.987, 5.07], [1.703, 2.45, 6.724], [-1.706, 7.236, 6.723], [-1.657, 2.378, 6.754], [1.654, 7.166, 6.752], [-3.386, 3.518, 6.769], [-0.002, 3.613, 6.755], [-0.001, 8.401, 6.754], [3.383, 3.665, 6.807], [-4.988, 5.985, 8.361], [-1.787, 5.985, 8.36], [-3.388, 4.738, 8.401], [1.344, 6.13, 8.56], [-0.16, 4.727, 8.499], [-1.35, 1.34, 8.563], [-6.614, 4.725, 8.5], [3.38, 4.944, 9.018], [0.648, 8.105, 10.111], [-0.661, 3.326, 10.111], [-3.391, 3.485, 10.102], [2.031, 2.849, 10.15], [-2.043, 7.633, 10.147], [4.688, 5.78, 11.312], [2.065, 5.777, 11.309], [0.628, 0.95, 11.388], [-0.644, 5.737, 11.392], [-3.392, 5.69, 11.415], [3.377, 3.615, 12.512], [0.697, 3.584, 12.552], [-0.712, 8.372, 12.548], [-4.764, 3.531, 12.554], [-2.02, 3.533, 12.557], [-4.746, 6.115, 13.732], [-0.678, 1.349, 13.749], [-2.039, 6.118, 13.734], [0.661, 6.136, 13.75], [3.377, 6.134, 13.745], [2.023, 3.981, 14.966], [-0.683, 3.97, 14.958], [4.731, 3.984, 14.969], [0.664, 8.753, 14.955], [-3.394, 3.969, 14.964], [2.024, 6.598, 16.181], [-0.689, 6.598, 16.173], [-2.041, 1.813, 16.18], [0.671, 1.812, 16.17], [-3.394, 6.601, 16.159], [-4.745, 4.382, 17.384], [6.084, 4.377, 17.369], [-2.046, 4.381, 17.387], [0.668, 4.376, 17.364], [3.375, 4.373, 17.362], [2.023, 2.205, 18.558], [-0.68, 2.209, 18.584], [-2.044, 6.986, 18.567], [0.665, 7.002, 18.586], [3.375, 7.01, 18.587], [2.015, 4.84, 19.796], [-0.702, 4.84, 19.818], [4.735, 4.832, 19.795], [-6.083, 4.848, 19.832], [-3.403, 4.857, 19.862]]}}, {"contact_face": "(001)", "contact_strains_percent": [4.4, 4.4], "area_angstrom2": 48.6, "formula": "As38B36Nb12Pt29", "electron_barrier_eV": 1.35, "hole_barrier_eV": 0.41, "interface_energy_J_per_m2": 1.52, "rough_electron_barriers_at_the_semiconductors_upper_and_lower_faces_from_the_field_in_its_middle_eV": [1.27, 1.44], "k_mesh": [4, 4, 1], "largest_force_eV_per_angstrom": 0.058, "relaxation_settled": true, "thickest_mixed_layer_angstrom": 1.2, "contact_atoms": 41, "contact_atoms_over_3.6_angstrom_from_the_semiconductors": 23, "structure_from_the_learned_potential": {"lattice_angstrom": [[3.384, 4.786, 0.0], [-6.769, 4.786, 0.0], [-1.701, 2.256, 35.417]], "species": ["Nb", "Nb", "Nb", "Nb", "Pt", "Pt", "Pt", "Pt", "B", "Pt", "Pt", "Pt", "As", "B", "As", "As", "B", "B", "As", "As", "B", "As", "B", "As", "B", "B", "As", "B", "As", "B", "As", "B", "As", "B", "As", "B", "As", "B", "As", "B", "As", "B", "As", "B", "As", "B", "As", "B", "As", "B", "As", "B", "As", "B", "As", "B", "As", "B", "As", "B", "As", "B", "As", "B", "As", "B", "As", "B", "As", "As", "B", "B", "As", "B", "As", "As", "B", "As", "B", "As", "B", "As", "B", "As", "As", "Pt", "Pt", "Pt", "Pt", "Pt", "Pt", "Nb", "Nb", "Nb", "Nb", "Pt", "Pt", "Pt", "Pt", "Pt", "Pt", "Pt", "Pt", "Nb", "Nb", "Nb", "Nb", "Pt", "Pt", "Pt", "Pt", "Pt", "Pt", "Pt", "Pt"], "cartesian_positions_angstrom": [[-5.786, 4.419, -13.641], [-0.756, 4.388, -13.59], [-4.078, 6.814, -13.613], [-2.443, 1.993, -13.605], [0.147, 1.863, -12.273], [-3.225, 4.364, -12.214], [-1.63, 6.726, -12.154], [1.601, 4.55, -12.16], [-4.839, 5.628, -11.692], [-1.962, 2.366, -10.734], [-6.028, 4.256, -10.626], [-4.49, 7.185, -10.419], [0.111, 3.728, -10.345], [-2.277, 7.009, -10.154], [-3.715, 3.676, -9.901], [-1.678, 1.198, -8.573], [-6.71, 4.847, -8.552], [0.007, 4.798, -8.507], [-1.733, 5.946, -8.465], [-5.029, 6.032, -8.338], [-3.41, 4.801, -8.248], [-3.368, 8.411, -6.832], [-1.682, 2.364, -6.804], [-0.015, 3.599, -6.802], [-1.707, 7.165, -6.767], [1.702, 2.47, -6.716], [-3.378, 3.534, -6.69], [-3.384, 4.781, -5.048], [-1.701, 5.979, -5.072], [0.015, 0.005, -5.098], [-5.068, 6.001, -5.07], [-0.007, 4.789, -5.091], [-1.682, 1.188, -5.095], [-1.692, 7.18, -3.384], [-3.384, 3.59, -3.384], [-5.077, 7.18, -3.384], [-3.384, 8.376, -3.384], [-1.692, 2.393, -3.384], [0.0, 3.59, -3.384], [-3.384, 4.786, -1.692], [-1.692, 5.983, -1.692], [-6.769, 4.786, -1.692], [-5.077, 5.983, -1.692], [0.0, 4.786, -1.692], [-1.692, 1.197, -1.692], [-1.692, 7.18, 0.0], [-3.384, 3.59, 0.0], [1.692, 2.393, 0.0], [-3.384, 8.376, 0.0], [-1.692, 2.393, 0.0], [0.0, 3.59, 0.0], [-3.384, 4.786, 1.692], [-1.692, 5.983, 1.692], [0.0, 0.0, 1.692], [-5.077, 5.983, 1.692], [0.0, 4.786, 1.692], [1.692, 5.983, 1.692], [-1.692, 7.18, 3.384], [-3.384, 3.59, 3.384], [-5.077, 7.18, 3.384], [-3.384, 8.376, 3.384], [-1.692, 2.393, 3.384], [0.0, 3.59, 3.384], [-3.391, 4.788, 5.086], [-1.689, 5.98, 5.098], [0.002, -0.006, 5.057], [-5.083, 5.983, 5.067], [-0.0, 4.785, 5.094], [-1.692, 1.199, 5.062], [-3.383, 8.341, 6.722], [-1.697, 2.44, 6.721], [1.676, 2.392, 6.752], [-3.395, 3.593, 6.79], [-1.683, 7.161, 6.81], [0.002, 3.606, 6.816], [1.669, 5.944, 8.29], [-0.02, 0.04, 8.317], [-5.1, 5.959, 8.419], [-3.388, 4.825, 8.453], [-1.679, 5.993, 8.575], [0.009, 4.757, 8.591], [-3.696, 8.538, 9.996], [-5.098, 7.072, 10.097], [-3.461, 3.927, 10.349], [-1.55, 2.404, 10.395], [0.384, 3.842, 10.537], [-1.86, 7.111, 10.796], [-1.82, 4.57, 12.163], [-4.991, 6.664, 12.167], [0.375, 6.34, 12.184], [-3.294, 9.1, 12.282], [-4.167, 4.271, 13.548], [-2.452, 6.7, 13.606], [-0.683, 1.855, 13.575], [0.976, 4.221, 13.604], [-4.938, 6.638, 14.934], [-1.562, 4.251, 14.874], [-3.277, 9.062, 14.967], [0.085, 6.674, 14.887], [-4.099, 4.261, 16.292], [-0.746, 1.878, 16.292], [-2.414, 6.655, 16.338], [0.951, 4.269, 16.314], [0.114, 6.661, 17.69], [-3.271, 9.053, 17.712], [-1.581, 4.268, 17.682], [-4.963, 6.656, 17.696], [-4.11, 4.269, 19.058], [-0.733, 1.869, 19.052], [-2.416, 6.663, 19.097], [0.953, 4.261, 19.066], [0.125, 6.657, 20.493], [-3.251, 9.048, 20.485], [-1.597, 4.272, 20.448], [-4.965, 6.664, 20.468]]}, "structure_relaxed_in_r2scan": {"lattice_angstrom": [[3.384, 4.786, 0.0], [-6.769, 4.786, 0.0], [-1.618, 2.317, 35.404]], "species": ["Nb", "Nb", "Nb", "Nb", "Pt", "Pt", "Pt", "Pt", "B", "Pt", "Pt", "Pt", "As", "B", "As", "As", "B", "B", "As", "As", "B", "As", "B", "As", "B", "B", "As", "B", "As", "B", "As", "B", "As", "B", "As", "B", "As", "B", "As", "B", "As", "B", "As", "B", "As", "B", "As", "B", "As", "B", "As", "B", "As", "B", "As", "B", "As", "B", "As", "B", "As", "B", "As", "B", "As", "B", "As", "B", "As", "As", "B", "B", "As", "B", "As", "As", "B", "As", "B", "As", "B", "As", "B", "As", "As", "Pt", "Pt", "Pt", "Pt", "Pt", "Pt", "Nb", "Nb", "Nb", "Nb", "Pt", "Pt", "Pt", "Pt", "Pt", "Pt", "Pt", "Pt", "Nb", "Nb", "Nb", "Nb", "Pt", "Pt", "Pt", "Pt", "Pt", "Pt", "Pt", "Pt"], "cartesian_positions_angstrom": [[-5.904, 4.329, -13.666], [-0.823, 4.362, -13.58], [-4.145, 6.71, -13.65], [-2.506, 1.946, -13.598], [0.119, 1.836, -12.268], [-3.319, 4.32, -12.231], [-1.753, 6.712, -12.178], [1.557, 4.529, -12.155], [-4.972, 5.5, -11.689], [-1.992, 2.37, -10.732], [-6.103, 4.175, -10.517], [-4.538, 7.055, -10.456], [0.087, 3.724, -10.36], [-2.359, 6.937, -10.18], [-3.701, 3.734, -9.908], [-1.672, 1.204, -8.554], [-6.686, 4.874, -8.521], [0.015, 4.789, -8.506], [-1.716, 5.946, -8.455], [-5.014, 6.032, -8.302], [-3.388, 4.823, -8.236], [-3.354, 8.422, -6.812], [-1.676, 2.364, -6.793], [-0.006, 3.598, -6.788], [-1.691, 7.175, -6.764], [1.719, 2.483, -6.706], [-3.365, 3.54, -6.691], [-3.38, 4.784, -5.047], [-1.695, 5.983, -5.073], [0.023, 0.01, -5.088], [-5.061, 6.003, -5.065], [-0.004, 4.792, -5.085], [-1.678, 1.187, -5.09], [-1.692, 7.18, -3.384], [-3.384, 3.59, -3.384], [-5.077, 7.18, -3.384], [-3.384, 8.376, -3.384], [-1.692, 2.393, -3.384], [0.0, 3.59, -3.384], [-3.384, 4.786, -1.692], [-1.692, 5.983, -1.692], [-6.769, 4.786, -1.692], [-5.077, 5.983, -1.692], [0.0, 4.786, -1.692], [-1.692, 1.197, -1.692], [-1.692, 7.18, 0.0], [-3.384, 3.59, 0.0], [1.692, 2.393, 0.0], [-3.384, 8.376, 0.0], [-1.692, 2.393, 0.0], [0.0, 3.59, 0.0], [-3.384, 4.786, 1.692], [-1.692, 5.983, 1.692], [0.0, 0.0, 1.692], [-5.077, 5.983, 1.692], [0.0, 4.786, 1.692], [1.692, 5.983, 1.692], [-1.692, 7.18, 3.384], [-3.384, 3.59, 3.384], [-5.077, 7.18, 3.384], [-3.384, 8.376, 3.384], [-1.692, 2.393, 3.384], [0.0, 3.59, 3.384], [-3.392, 4.788, 5.078], [-1.691, 5.977, 5.087], [-0.002, -0.004, 5.06], [-5.083, 5.982, 5.068], [0.001, 4.786, 5.089], [-1.692, 1.199, 5.063], [-3.382, 8.348, 6.728], [-1.697, 2.439, 6.725], [1.68, 2.39, 6.753], [-3.399, 3.589, 6.772], [-1.688, 7.16, 6.792], [0.005, 3.6, 6.8], [1.679, 5.95, 8.315], [-0.012, 0.033, 8.336], [-5.102, 5.968, 8.428], [-3.394, 4.815, 8.441], [-1.679, 5.979, 8.526], [0.008, 4.752, 8.563], [-3.656, 8.506, 10.014], [-5.1, 7.105, 10.109], [-3.439, 3.873, 10.299], [-1.569, 2.332, 10.476], [0.316, 3.824, 10.478], [-1.826, 7.088, 10.754], [-1.886, 4.582, 12.109], [-4.969, 6.677, 12.186], [0.282, 6.38, 12.268], [-3.289, 9.066, 12.293], [-4.17, 4.322, 13.586], [-2.413, 6.725, 13.607], [-0.645, 1.811, 13.559], [0.992, 4.213, 13.592], [-4.935, 6.656, 14.958], [-1.544, 4.27, 14.862], [-3.266, 9.059, 14.98], [0.121, 6.715, 14.943], [-4.086, 4.272, 16.288], [-0.727, 1.904, 16.272], [-2.391, 6.631, 16.318], [0.941, 4.277, 16.287], [0.124, 6.65, 17.692], [-3.261, 9.068, 17.709], [-1.582, 4.266, 17.67], [-4.945, 6.664, 17.693], [-4.102, 4.24, 19.065], [-0.728, 1.888, 19.051], [-2.402, 6.67, 19.099], [0.968, 4.28, 19.063], [0.12, 6.65, 20.48], [-3.254, 9.06, 20.45], [-1.585, 4.262, 20.423], [-4.951, 6.653, 20.444]]}}], "notes_on_the_results": {"notes": ["in cells 1 and 4 the two interfaces together are rich in the semiconductor's anions, as the search could choose among a face's endings and add atoms; a real contact with fewer to draw on could have another barrier", "at hole barriers under 0.23 eV the Fermi level is inside r²SCAN's own valence band, whose holes may hold the barrier up", "the search could add or remove atoms at the chemical potentials given, as if from a reservoir, and the interface energy includes what that gained; had the two crystals been their only source, with pure elements left over, the same cells would give 1.76 J/m², or less if those elements reacted in turn"]}, "run_times": ["structure search with the learned potential PET-MAD, 4 runs (115 to 148 atoms): 520 to 678 s each on 16 vCPUs (AMD EPYC, Intel Xeon).", "r²SCAN relaxation in our DFT code, 4 runs (115 to 148 atoms): 70 to 452 s each on 16 vCPUs (AMD EPYC, Intel Xeon).", "r²SCAN single point in our DFT code (118 atoms): 339 s on 16 vCPUs (AMD EPYC).", "r²SCAN single point in our DFT code, 3 runs (115 to 148 atoms): 173 to 262 s each on 16 vCPUs (AMD EPYC)."]}